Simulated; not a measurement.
{"formula": "Sc6P3TeS2", "space_group": "C2/m", "property": "orbital make-up of the electronic states", "method": {"name": "r²SCAN, with Löwdin's projections of the states", "program": "our DFT code", "known_error": "In our tests on 61 crystals, our DFT code and VASP agreed within 0.05 eV on a centre and 1 point on a share nine times in ten, but another choice of orbitals often changes a share by 10 to 60% of itself, and typically moves a centre by 0.1 eV, or by 0.3 for an early metal's d and 0.7 for a metal's p."}, "notes": ["Our DFT code projects the states on free atoms' orbitals, made orthogonal by Löwdin's method, and our own script averages over energy, so counts and shares are approximate.", "A shell's centre is the mean energy of the middle 80% of its filled states, over all its element's atoms, and its marks are the means around their 10% and 90% points. Its count includes its share of the bonds, so a formally empty shell has one too.", "Energies are from the Fermi level, and states are counted down to −17 eV. A shell may have gaps between its marks, so its centre is a mean and needn't be a level. Weight in a distant band can pull a mark far out, and the centre too.", "Densities of states are of both spins, and are converged to about 5%, except beside narrow peaks and in dips. Those at the Fermi level are averaged over about 0.1 eV, so beside a steep edge they take in its tail.", "The rest of the states lies in shells that aren't named, such as most elements' outer s, or in no orbital, as between the atoms. Most metals' empty p shells aren't projected on, so their neighbours' counts and shares take in part of that weight.", "The d shell of Sc is wide enough to take in part of the neighbours' states, so its weight in the filled states and at the Fermi level can be too high.", "These states are calculated without spin–orbit coupling, which would split Te 5p."], "structure": {"cell": {"a": 16.64, "b": 3.789, "c": 7.675, "beta": 104}, "sites": [["Sc", "4i", 0.1651, 0, 0.0898], ["Sc", "4i", 0.1779, 0, 0.5814], ["Sc", "4i", 0.4989, 0, 0.7789], ["P", "2a", 0, 0, 0], ["P", "4i", 0.3357, 0, 0.6687], ["Te", "2c", 0, 0, 0.5], ["S", "4i", 0.3311, 0, 0.1645]], "relaxed_in": "r²SCAN", "starting_structure": "a calculated one from the Alexandria database"}, "values": {"filled_shells": {"Sc 3d": {"electrons_per_atom": 1.9, "centre_eV": -3.31, "lower_mark_eV": null, "upper_mark_eV": -0.3}, "P 3p": {"electrons_per_atom": 4.1, "centre_eV": -3.55, "lower_mark_eV": -5.3, "upper_mark_eV": -2.5}, "Te 5s": {"electrons_per_atom": 1.7, "centre_eV": -12.71, "lower_mark_eV": -13.1, "upper_mark_eV": -11.2}, "Te 5p": {"electrons_per_atom": 4.6, "centre_eV": -4.21, "lower_mark_eV": -5.9, "upper_mark_eV": -2.5}, "S 3p": {"electrons_per_atom": 4.9, "centre_eV": -4.94, "lower_mark_eV": -6.1, "upper_mark_eV": -3.5}}, "states_at_the_fermi_level_per_eV_per_atom": 0.38, "mean_states_per_eV_per_atom_in_ranges_from_the_fermi_level": {"−1.5 to 0 eV": 0.17, "−0.3 to 0 eV": 0.35, "0 to 0.3 eV": 0.41, "0 to 1.5 eV": 0.73}, "shares_at_the_fermi_level_percent": {"Sc 3d": 85, "P 3p": 4, "S 3p": 3, "Te 5p": 2, "the rest": 7}, "states_at_the_fermi_level_per_eV_per_atom_of_its_element": {"Sc 3d": 0.65, "P 3p": 0.056, "Te 5s": 0.003, "Te 5p": 0.088, "S 3p": 0.061}}, "ground_state": {"method": "r²SCAN", "program": "our DFT code", "energy_above_hull_meV_per_atom": 50, "magnetic_order": "none"}, "notes_on_the_results": {"notes": ["Part of Sc 3d lies far down, among the s bands, which pull its lower mark down to −8.3 eV, so that isn't given as a value.", "Within 1.5 eV of the Fermi level the density of states, per eV and atom and averaged over about 0.1 eV, is highest (1.37) at the upper end of that range. Within 1.5 eV of the Fermi level it is lowest (0.025) at −1.45 eV."]}, "run_times": {"this_property": ["Our DFT code, r²SCAN single point with density of states (12 atoms, 500 k-points, 2,916-point k-mesh for the density of states): 63 s on 16 vCPUs (AMD EPYC)."]}}